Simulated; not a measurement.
{"formula": "MnTaO5", "space_group": "Pnma", "property": "band gap and magnetic moments under pressure", "method": {"name": "r²SCAN+U (U = 1.7 eV on Mn), from cells of slightly less and more volume with the shape and atoms relaxed, at 0 K", "program": "dft", "known_error": "In our tests of r²SCAN on nine mostly stiff crystals without moments, the gap's dE/d ln V was on average 1.0 eV from the measured one and its dE/dP 7 meV per GPa, though a soft crystal's error per GPa can be many times that, and those tests say nothing of a magnet's slopes."}, "notes": ["The slopes leave out spin–orbit coupling, which can change them.", "The remaining notes are on the crystal's structure and ground state.", "In our tests on oxides, the gap in r²SCAN with a U missed measured ones by 0.5 eV on average, and was about as often too wide as too narrow.", "r²SCAN+U can choose the wrong magnetic order, or give one to a crystal that really has none."], "caution": "Some of these results are doubtful; see the notes after them.", "structure": {"cell": {"a": 11.726, "b": 5.525, "c": 6.895}, "sites": [["Mn", "4c", 0.1551, 0.25, 0.4708], ["Ta", "4c", 0.4421, 0.25, 0.6613], ["O", "4a", 0, 0, 0], ["O", "4c", 0.0832, 0.25, 0.683], ["O", "4c", 0.2956, 0.25, 0.5239], ["O", "8d", 0.123, 0.5005, 0.3485]], "relaxed_in": "r²SCAN+U (U = 1.7 eV on Mn)", "starting_structure": "a guess, made by putting other elements into another crystal's structure, and relaxing or resizing it with learned potentials"}, "values": {"gap_slope_with_pressure_meV_per_GPa": 15.0, "gap_slope_with_log_volume_eV": -1.7, "least_direct_gap_slope_with_log_volume_eV": -1.39, "log_moment_slope_with_log_volume": -0.05, "hydrostatic_bulk_modulus_GPa": 113}, "ground_state": {"method": "r²SCAN+U", "program": "dft", "energy_above_hull_meV_per_atom": 223, "band_gap_eV": 1.65, "band_gap_with_spin_orbit_eV": 1.63, "magnetic_order": "antiferromagnetic"}, "notes_on_the_results": {"notes": ["With 2% less and more volume (steps of 0.02 in ln V), and the shape and atoms relaxed, in the same magnetic order, the pressure changes by +2.20 and −2.33 GPa, which is a bulk modulus of 113 GPa. Each 1% of volume changes a by 0.31%, b by 0.24% and c by 0.45%.", "The r²SCAN+U gap changes by +34 meV when squeezed and by −34 meV when stretched, so dE/d ln V is −1.70 eV and dE/dP is 15.0 meV per GPa.", "The least direct gap changes by +26 meV when squeezed and by −30 meV when stretched, so its dE/d ln V is −1.39 eV and its dE/dP is 12.3 meV per GPa.", "The integral of the spin density's size, which is 0.30 μB per atom, changes by +0.21% when squeezed and by 0.00% when stretched, so d ln m/d ln V is −0.05.", "Its elastic constants didn't settle whether the structure is mechanically stable, and these results are for it with its symmetry kept."]}, "run_times": {"this_property": ["r²SCAN+U relaxation in a fixed cell, 8 runs (28 atoms, 80 k-points, spin-polarised): from 86 s (4 steps) to 3.6 min (7 steps) on 16 vCPUs (Intel Xeon), summing to 20 min.", "r²SCAN+U single point with band energies, 3 runs (28 atoms, 80 k-points, bands at 29 k-points, spin-polarised): 27 to 79 s each on 16 vCPUs, summing to 2.9 min.", "Together these used 6.2 vCPU-hours."]}}